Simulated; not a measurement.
{"fragment": "CH2CH2CH2C", "formula": "C4H6", "face": "Ir(211)", "about": "Part of a network of reactions for the thermal atomic layer deposition of Ir on itself. The slab was cut from the crystal at rev-vdW-DF2's lattice (a = 3.859 Å), and is 8.5 Å thick, with its lowest 50% of atoms held. It has (111) terraces three atoms wide, between (100) steps. In rev-vdW-DF2's tests of this slab with Cl, CO and an adatom, a finer k-mesh than the energies' moved an energy of adsorption by up to 0.008 eV (0.4%), a wider cell (where the site was the same) by 0.009 eV (0.5%), and more held layers by 0.02 eV (1.2%), where the percentages are of those energies' mean size.", "method": "Plane-wave PAW DFT. rev-vdW-DF2 made the structures and vibrations, from starts that learned potentials proposed, and r²SCAN+rVV10, optB88-vdW and RPBE are single points on those structures. optB88-vdW is close kin to rev-vdW-DF2, so their agreement shows little, and RPBE has no dispersion, so it binds large fragments too weakly. A star marks what is adsorbed. Each fragment is alone in its cell on a clean face, where a film that grows is crowded and rough. Energies are electronic, with no zero-point energy unless they say so. The slab is Ir72, with its lowest 36 atoms held, in a cell of 1.09 nm² by 25 Å, with a dipole correction. Its k-mesh is 2×2 shifted for structures and 3×3 shifted for energies, which are extrapolated from a Gaussian smearing of 0.2 eV. Each energy had a search for lower electronic states. rev-vdW-DF2's also tested for a magnet, and the other methods have spin only where it found one. Free molecules and solids were relaxed in rev-vdW-DF2 too, in cells and meshes of their own, and each method has one cutoff for them and the slab. Atoms count as bonded within 1.22 times the sum of their covalent radii plus 0.1 Å, and hollows of different stacking aren't told apart. Wavenumbers are with the slab held still, so by the reduced mass the stretch of a bond to one of its atoms is too low, by up to about half where that atom is much the lighter.", "search": "The learned potential PET-MAD relaxed 112 starts, which were made by docking it at random sites. It then tried 64 changes to the lowest. Another learned potential relaxed 144 more starts. DFT relaxed 5 of the proposed structures.", "known_errors": ["Against 9 binding energies of H, O and small molecules on Ru, Rh and Ir, derived from measurements, the mean absolute error was 0.33 eV (29% of the mean size) in rev-vdW-DF2, 0.49 (43%) in r²SCAN+rVV10, 0.33 (29%) in optB88-vdW and 0.29 (25%) in RPBE. In rev-vdW-DF2, all of them were too strong. RPBE's error is mostly that of NH₃ and two alkanes, which it binds too weakly or not at all. In rev-vdW-DF2, 7 differences between them of over 0.2 eV (0.61 on average) were 25% off, and 100% had the right sign. So rev-vdW-DF2 missed our pass mark (0.2 eV and 25%, with differences under 50% off and 85% right in sign). Trends between faces are barely tested. No measured case had a halogen, a precursor or a large ligand, or was on Mo or a compound.", "A random 75 early fragments were searched again, about three times as hard and from another seed. In rev-vdW-DF2 that found a state over 0.1 eV lower (3% of a mean formation energy) in 6 of them, by at most 0.8 eV. The larger ones among them had had about 50 to 65 starts on PET-MAD, where later ones have 112."], "first_starts_that_became_something_else_on_PET-MAD": {"CH2CH2CHCH*": 6, "CH2CHCH2C* + H*": 1}, "formation_energy_eV": {"reaction": "4 CH4(g) → CH2CH2CH2C* + 5 H2(g)", "rev-vdW-DF2": 1.9, "r²SCAN+rVV10": 2.02, "optB88-vdW": 2.02, "RPBE": 3.32, "range": "1.42 eV, 61% of their mean size (0.12 eV without RPBE)", "signs": "agree"}, "in_rev-vdW-DF2": {"bonded": "C to 3 Ir; C to 1 Ir; H to 1 Ir", "bonds_to_the_slab_Å": {"C1–Ir(s)": [2.01, 2.02, 2.06], "C8–Ir(s)": [2.1], "H10–Ir(s)": [1.98]}, "own_bonds_Å": {"C1–C2": 1.51, "C2–C5": 1.54, "C5–C8": 1.54, "C8–H10": 1.17}, "bader_charge_e": -0.38, "bader_charges_e": {"C1": -0.4, "C2": 0.05, "C5": 0.06, "C8": -0.17}, "work_function_eV": {"clean": 5.53, "with_it": 4.8}, "d_band_centre_of_the_bonded_atoms_when_clean_eV": -2.0, "largest_move_of_a_slab_atom_Å": 0.15, "wavenumbers_cm-1": "98 148 185 287 364 407 449 502 584 666 819 868 905 975 1033 1067 1110 1160 1212 1254 1280 1355 1401 1418 2262 2910 2913 2940 2960 2968", "poses_and_their_eV_above_it_on_the_structures_mesh": [["C to 3 Ir; C to 1 Ir; H to 1 Ir", 0.0], ["C to 3 Ir; C to 1 Ir", 0.1], ["C to 3 Ir; C to 2 Ir; H to 1 Ir", 0.11], ["C to 2 Ir (×2); H to 1 Ir", 0.19]], "structure_Å": "C1 0.00 0.00 1.01; C2 0.01 -0.47 2.44; H3 -0.94 -0.96 2.72; H4 0.12 0.41 3.10; C5 1.21 -1.42 2.62; H6 1.41 -1.61 3.69; H7 0.98 -2.39 2.14; C8 2.43 -0.79 1.92; H9 2.87 0.06 2.47; H10 3.29 -1.58 1.94; Ir(s) -0.79 -0.91 -0.65; Ir(s) -0.47 1.71 0.07; Ir(s) 1.78 -0.04 0.06; Ir(s) 3.78 -1.79 0.04"}, "run_times": ["a search for a fragment's poses with the learned potential PET-MAD (82 atoms): 525 s on 16 vCPUs (AMD EPYC).", "relaxations with a learned potential, and not DFT (82 atoms): 26 s on one shared H100.", "rev-vdW-DF2 relaxation of a slab, 6 runs (72 to 82 atoms): 37 to 160 s each on 16 vCPUs (AMD EPYC, Intel Xeon).", "rev-vdW-DF2 single point on a slab, with a search for lower electronic states, 3 runs (72 to 82 atoms): 23 to 353 s each on 16 vCPUs (AMD EPYC).", "r²SCAN+rVV10 single point on a slab, with a search for lower electronic states, 2 runs (72 to 82 atoms): 120 to 152 s each on 16 vCPUs (AMD EPYC).", "optB88-vdW single point on a slab, with a search for lower electronic states, 2 runs (72 to 82 atoms): 48 to 59 s each on 16 vCPUs (AMD EPYC).", "RPBE single point on a slab, with a search for lower electronic states, 2 runs (72 to 82 atoms): 37 to 41 s each on 16 vCPUs (AMD EPYC).", "rev-vdW-DF2 force constants of an adsorbate by finite differences in the DFT code, 2 runs (82 atoms): 1,541 to 1,824 s each on 16 vCPUs (Intel Xeon)."]}